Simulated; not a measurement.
{"formula": "C4H8B8N2", "space_group": "C2/c", "property": "refractive index and optical absorption", "method": {"name": "r²SCAN+rVV10 by independent particles, moved to HSE06's gap, without excitons, local fields, phonons or spin–orbit coupling", "program": "dft", "known_error": "In our tests on three crystals of molecules or rare-gas atoms the refractive index was 6 to 9% too high, partly because their relaxed cells are denser than the measured ones."}, "notes": ["The onsets rest on HSE06's gap, which is too narrow in such crystals, and leave out excitons, which lower a real edge and so take back much of that error, or reverse it. In our two tests, that gap lay 0.3 and 0.4 eV above the measured edge of absorption.", "The remaining notes are on the crystal's structure and ground state.", "In a crystal of molecules, the gap in r²SCAN+rVV10 was typically 35 to 45% narrower than by G₀W₀ in our tests."], "structure": {"cell": {"a": 16.077, "b": 6.252, "c": 11.317, "beta": 129.49}, "sites": [["C", "8f", 0.0898, 0.2259, 0.2206], ["C", "8f", 0.1661, 0.2349, 0.1962], ["H", "8f", 0.0119, 0.1267, 0.6249], ["H", "8f", 0.0673, 0.3694, 0.5217], ["H", "8f", 0.1216, 0.4223, 0.8314], ["H", "8f", 0.1985, 0.0749, 0.4761], ["B", "8f", 0.0096, 0.0311, 0.1799], ["B", "8f", 0.0335, 0.3052, 0.4005], ["B", "8f", 0.0701, 0.4199, 0.2939], ["B", "8f", 0.113, 0.1437, 0.374], ["N", "8f", 0.2279, 0.2516, 0.1763]], "relaxed_in": "r²SCAN+rVV10", "starting_structure": "a measured one from the Crystallography Open Database"}, "values": {"refractive_index_at_long_wavelengths": 1.81, "electronic_permittivity": 3.26, "refractive_index_at_589_nm": 1.84, "refractive_index_at_589_nm_by_polarisation": {"along b": 1.72, "nearly perpendicular to the ab plane": 1.73, "at 9° from a": 2.05}, "birefringence_at_long_wavelengths": 0.298, "birefringence_at_589_nm": 0.329, "abbe_number": 32, "onset_of_direct_absorption_at_1_per_μm_eV": 5.83, "onset_above_band_gap_eV": 0.17, "onset_of_direct_absorption_at_10_per_μm_eV": 5.89, "direct_absorption_at_589_nm_per_μm": 0, "efficiency_of_an_ideal_solar_cell_0.5_μm_thick_by_direct_absorption_percent": 0.0}, "ground_state": {"method": "r²SCAN+rVV10", "program": "dft", "energy_above_hull_meV_per_atom": 450, "magnetic_order": "none"}, "notes_on_the_results": {"notes": ["Every transition is moved up by 0.92 eV, which makes the least direct gap 5.80 eV, as in HSE06. The band gap in HSE06 is 5.66 eV, and without phonons nothing is absorbed between the two.", "The transition across r²SCAN+rVV10's least direct gap, at Γ, is forbidden or nearly so: its Kane energy 2|p|²/m is under 0.01 eV. The first transition at that point whose mean Kane energy is 1 eV or more lies 0.12 eV higher. But absorption is strong just above that gap, so the transition across the least direct gap doesn't describe the edge.", "The polarisations' onsets lie close together: their spread, from where one reaches 1 per μm to where all do, is 0.08 eV.", "Up to 13 eV, the mean ε₂, smoothed by 0.1 eV, has peaks of 11 at 6.2 eV, 0.79 at 7.4 eV, 4.6 at 9.4 eV and 5.0 at 11.7 eV.", "The remaining notes are on the crystal's structure and ground state.", "Its volume ends 7% smaller than in the measured structure from which it began. The calculation leaves out thermal and zero-point expansion."]}, "run_times": {"this_property": ["HSE06 single point with band energies (44 atoms, 18 k-points, bands at 4 k-points): 24 s on 16 vCPUs (Intel Xeon).", "r²SCAN+rVV10 single point with independent-particle optics (44 atoms, 45 k-points, 165 bands, k·p interpolation between the k-points): 48 s on 16 vCPUs (Intel Xeon).", "r²SCAN+rVV10 single point with independent-particle optics (44 atoms, 45 k-points, 1 k-point for the optics, 72 empty bands): 12 s on 16 vCPUs (AMD EPYC).", "Together these used 22 vCPU-minutes."]}}